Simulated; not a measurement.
{"formula": "C16H16Cl2N4", "space_group": "P-1", "property": "effective masses", "method": {"name": "r²SCAN+rVV10 without spin–orbit coupling or phonons, as the bare bands' conductivity masses, averaged over each edge's carriers at 300 K", "program": "The DFT code and BoltzTraP2 26.3.1"}, "notes": ["A carrier's mass is the harmonic mean over directions.", "The distance to the next band is the least at one k-point, among the states within 0.1 eV of the edge.", "A density-of-states mass gives the effective density of states at 300 K, and can lie under the conductivity mass where a band isn't parabolic.", "Values are capped at 50 mₑ. A heavier mass is only rough, and the interpolation's noise can make it far too light.", "Coordinates of k are in the reciprocal axes of the conventional cell.", "The remaining notes are on the crystal's structure and ground state.", "In a crystal of molecules, the gap in r²SCAN+rVV10 was typically 35 to 45% narrower than by G₀W₀ in our tests."], "values": {"electron_mass_mₑ": 6.1, "electron_masses_by_direction_mₑ": {"at 13° from c": 3.2, "at 16° from the normal to the ac plane": 7.2, "at 15° from the normal to the bc plane": 23}, "electron_density_of_states_mass_mₑ": 4.8, "effective_density_of_conduction_states_at_300_K_per_cm3": 2.6e+20, "conduction_bottom_at": "zone-boundary point k = (0, 0, 0.5)", "distance_to_the_next_conduction_band_eV": 0.08, "hole_mass_mₑ": 33, "hole_masses_by_direction_mₑ": {"at 17° from a": 20, "at 7° from [11−1]": 31, "at 15° from [111]": "over 50"}, "hole_density_of_states_mass_mₑ": 14, "effective_density_of_valence_states_at_300_K_per_cm3": 1.3e+21, "valence_top_at": "zone-boundary point k = (0, 0, 0.5)", "distance_to_the_next_valence_band_eV": 0.0}, "structure": {"cell": {"a": 7.855, "b": 9.768, "c": 11.427, "alpha": 92.73, "beta": 101.86, "gamma": 113.54}, "sites": [["C", "2i", 0.0259, 0.283, 0.1997], ["C", "2i", 0.0217, 0.0447, 0.2726], ["C", "2i", 0.028, 0.8221, 0.7059], ["C", "2i", 0.0809, 0.2659, 0.4195], ["C", "2i", 0.2531, 0.4728, 0.9715], ["C", "2i", 0.2715, 0.5114, 0.8581], ["C", "2i", 0.2974, 0.8738, 0.4647], ["C", "2i", 0.317, 0.7978, 0.6712], ["C", "2i", 0.3556, 0.5811, 0.0725], ["C", "2i", 0.3348, 0.8461, 0.357], ["C", "2i", 0.3899, 0.6568, 0.8411], ["C", "2i", 0.3903, 0.6982, 0.7193], ["C", "2i", 0.4186, 0.6956, 0.5371], ["C", "2i", 0.4777, 0.7259, 0.0608], ["C", "2i", 0.4495, 0.6733, 0.4222], ["C", "2i", 0.4937, 0.7609, 0.9463], ["H", "2i", -0.0054, 0.6148, 0.7814], ["H", "2i", 0.0226, 0.0336, 0.663], ["H", "2i", 0.0363, 0.3547, 0.4413], ["H", "2i", 0.0508, 0.0174, 0.8185], ["H", "2i", 0.0635, 0.1927, 0.4895], ["H", "2i", 0.0607, 0.7737, 0.8909], ["H", "2i", 0.1769, 0.3163, 0.2013], ["H", "2i", 0.1759, 0.0852, 0.2824], ["H", "2i", 0.1582, 0.3593, 0.9795], ["H", "2i", 0.2325, 0.3204, 0.4212], ["H", "2i", 0.2418, 0.9543, 0.486], ["H", "2i", 0.3107, 0.9344, 0.8027], ["H", "2i", 0.3052, 0.9059, 0.2836], ["H", "2i", 0.3424, 0.5553, 0.162], ["H", "2i", 0.4418, 0.1916, 0.8591], ["H", "2i", 0.493, 0.4078, 0.5962], ["N", "2i", 0.2394, 0.8877, 0.7159], ["N", "2i", 0.3377, 0.7962, 0.5547], ["N", "2i", 0.4089, 0.7462, 0.3344], ["N", "2i", 0.4529, 0.6367, 0.6374], ["Cl", "2i", 0.134, 0.3754, 0.7337], ["Cl", "2i", 0.3472, 0.0574, 0.0656]], "relaxed_in": "r²SCAN+rVV10", "starting_structure": "a measured one from the Crystallography Open Database"}, "ground_state": {"method": "r²SCAN+rVV10", "program": "dft", "energy_above_hull_meV_per_atom": 271, "magnetic_order": "none"}, "notes_on_the_results": {"notes": ["Holes, whose edge lies at the zone-boundary point k = (0, 0, 0.5): 19.8 mₑ at 17° from a, 31.0 at 7° from [11−1] and 110 at 15° from [111], with a harmonic mean of 32.7. Their density-of-states mass, with all bands and valleys, is 13.7 mₑ. At the edge's own wavevector, the next band lies 0.05 eV lower. Among the states within 0.1 eV of the edge, that vertical distance falls to zero.", "The remaining notes are on the crystal's structure and ground state.", "Its volume ends 7% smaller than in the measured structure from which it began. The calculation leaves out thermal and zero-point expansion."], "on_the_method": {"known_error": "We have no test on crystals of molecules or on bands as narrow as its electrons' and holes', whose masses depend strongly on the functional, and whose real carriers often hop as small polarons."}}, "run_times": {"this_property": ["r²SCAN+rVV10 single point with band energies, 5 runs (76 atoms, 12 k-points): from 7 s (bands at 1 k-point) to 3.7 min (bands at 320 k-points) on 16 vCPUs, summing to 6.8 min.", "BoltzTraP2, band interpolation and Boltzmann transport (76 atoms, 4 bands, 281 irreducible k-points): 3 s on 4 vCPUs (AMD EPYC).", "Together these used 1.8 vCPU-hours."]}}